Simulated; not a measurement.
{"formula": "Sc2Nb3Si4", "space_group": "Pnma", "property": "surface energy and work function", "of": {"face": "(1 0 0)", "termination": "half a plane of Sc, with Si at 0.28 Å beneath it as cut"}, "method": {"name": "r²SCAN on a slab", "program": "dft", "known_error": "In our r²SCAN tests, work functions were 0.2 eV too low on average and up to 0.7 (37 faces of 16 crystals), and five elements' mean surface energies within 21% of measurement; compounds' are untested."}, "notes": ["The surface stress is rough: in our test on one face of a metal, it went from 0.8 to 1.9 N/m with the mesh and the thickness.", "The cut leaves half of one plane on each side, and a face that ends in a whole plane can have very different values.", "The cut breaks 13.3 Nb–Si (2.58 to 2.67 Å), 13.3 Sc–Si (2.73 to 2.91 Å), 8.9 Nb–Nb (2.97 to 3.50 Å), 8.9 Sc–Nb (3.26 to 3.62 Å), 6.6 Sc–Sc (3.49 to 3.51 Å) and 2.2 Si–Si (2.50 Å) bonds per nm², for the two new faces together.", "The slab is bare and stoichiometric. A learned potential (PET-OMat) chose its cut and starting positions, from which r²SCAN relaxed it. A reconstruction may have been missed, and no other thickness was tried."], "structure": {"cell": {"a": 6.697, "b": 13.108, "c": 6.894}, "sites": [["Sc", "8d", 0.0028, 0.0963, 0.1744], ["Nb", "4c", 0.3383, 0.25, 0.9943], ["Nb", "8d", 0.1635, 0.1253, 0.6761], ["Si", "4c", 0.2061, 0.25, 0.3646], ["Si", "4c", 0.4603, 0.25, 0.6131], ["Si", "8d", 0.1671, 0.5392, 0.4677]], "relaxed_in": "r²SCAN", "starting_structure": "a calculated one from the Materials Project", "slab": {"atoms": 72, "thickness_A": 13.4, "surface_cell": {"a": 6.89, "b": 13.11, "gamma": 90.0}}}, "values": {"surface_energy_J_per_m2": 2.35, "work_function_eV": 3.47, "tensile_surface_stress_averaged_over_directions_N_per_m": 1.2, "outer_atoms_move_out_from_slab_middle_A": {"Sc": -0.26}}, "ground_state": {"method": "r²SCAN", "program": "dft", "energy_above_hull_meV_per_atom": 0, "magnetic_order": "none"}, "notes_on_the_results": {"notes": ["Another cut of this face gives 2.31 J/m², as the mean of its two sides."]}, "run_times": {"this_property": ["The learned potential PET-OMat, first guess at the structure, which DFT may not use (36 atoms): 7 s on 4 vCPUs (Intel Xeon).", "The learned potential PET-OMat, screening and relaxations of candidate slabs, 4 runs: from 72 s (at most 112 atoms, 1 face) to 3.4 min (at most 112 atoms, 12 faces) on 16 vCPUs (AMD EPYC), summing to 7.3 min.", "r²SCAN relaxation in a fixed cell, 5 runs (cell with vacuum): from 27 s (36 atoms, 36 k-points, 5 steps) to 3.0 min (72 atoms, 18 k-points, 7 steps) on 16 vCPUs, summing to 7.2 min.", "r²SCAN single point, 2 runs (36 atoms): 3.2 min (360 k-points) and 6.8 min (72 k-points, cell with vacuum) on 4 vCPUs.", "r²SCAN single point, 6 runs: from 41 s to 4.4 min (both of those: 72 atoms, 40 k-points, cell with vacuum) on 16 vCPUs, summing to 9.8 min.", "Together these used 7.2 vCPU-hours.", "These runs were for 5 cuts of its faces together."]}}